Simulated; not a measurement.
{"formula": "Bi2MgCoO6", "space_group": "P2_1/c", "property": "magnetic moments under pressure", "method": {"name": "r²SCAN+U (U = 2.3 eV on Co), from cells of slightly less and more volume with the shape and atoms relaxed, at 0 K", "program": "dft", "known_error": "In our tests of r²SCAN on three strongly magnetic metals, the net moment's fall with pressure was within 12% of the measured one in two of them, but three times too small in YFe₂, and in 29 crystals whose d ln m/d ln V was 1 or more, another meta-GGA found no magnetic order in half, and typically differed by a factor of two in the rest."}, "notes": ["The values leave out spin–orbit coupling.", "The remaining notes are on the crystal's structure and ground state.", "r²SCAN+U can choose the wrong magnetic order, or give one to a crystal that really has none."], "caution": "Some of these results are doubtful; see the notes after them.", "values": {"log_moment_slope_with_log_volume": 6.55, "hydrostatic_bulk_modulus_GPa": 141}, "structure": {"cell": {"a": 5.305, "b": 5.614, "c": 9.285, "beta": 124.82}, "sites": [["Bi", "4e", 0.2335, 0.0582, 0.7433], ["Mg", "2a", 0, 0, 0], ["Co", "2d", 0.5, 0, 0.5], ["O", "4e", 0.1609, 0.184, 0.4607], ["O", "4e", 0.2612, 0.7142, 0.4477], ["O", "4e", 0.3573, 0.0348, 0.2604]], "relaxed_in": "r²SCAN+U (U = 2.3 eV on Co)", "starting_structure": "a calculated one from the Alexandria database"}, "ground_state": {"method": "r²SCAN+U", "program": "dft", "energy_above_hull_meV_per_atom": 76, "magnetic_order": "ferromagnetic"}, "notes_on_the_results": {"notes": ["With 2% less and more volume (steps of 0.02 in ln V), and the shape and atoms relaxed, in the same magnetic order, the pressure changes by +3.12 and −2.50 GPa, which is a bulk modulus of 141 GPa. Each 1% of volume changes a by 0.16%, b by 0.48% and c by 0.32%, and the angles too.", "The integral of the spin density's size, which is 0.12 μB per atom, changes by −14.15% when squeezed and by +12.03% when stretched, so d ln m/d ln V is 6.55. The net moment changes by −0.096 and +0.082 μB per formula unit.", "Its elastic constants didn't settle whether the structure is mechanically stable, and these results are for it with its symmetry kept.", "The remaining notes are on the crystal's structure and ground state.", "The crystal comes out as a metal with its U, which suits insulators: a U favours moments, and an order of charges or orbitals that would open a gap can be missed."]}, "run_times": {"this_property": ["r²SCAN+U relaxation in a fixed cell, 7 runs (20 atoms, 392 k-points, spin-polarised): from 63 s (2 steps) to 2.4 min (6 steps) on 16 vCPUs (AMD EPYC), summing to 14 min."]}}